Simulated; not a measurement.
{"formula": "BaCoF5", "space_group": "C2/m", "property": "band gap and magnetic moments under pressure", "method": {"name": "r²SCAN+U (U = 2.3 eV on Co), from cells of slightly less and more volume with the shape and atoms relaxed, at 0 K", "program": "dft", "known_error": "In our tests of r²SCAN on nine mostly stiff crystals without moments, the gap's dE/d ln V was on average 1.0 eV from the measured one and its dE/dP 7 meV per GPa, though a soft crystal's error per GPa can be many times that, and those tests say nothing of a magnet's slopes."}, "notes": ["The remaining notes are on the crystal's structure and ground state.", "In our tests on five chlorides and bromides, the gap in r²SCAN with a U was up to 1.5 eV too narrow. We have tested no fluoride, whose gap may be several eV too narrow.", "r²SCAN+U can choose the wrong magnetic order, or give one to a crystal that really has none.", "With a U, an order of the d orbitals can distort a crystal far more than it really does."], "caution": "Some of these results are doubtful; see the notes after them.", "structure": {"cell": {"a": 8.624, "b": 4.048, "c": 5.867, "beta": 109.99}, "sites": [["Ba", "2a", 0, 0, 0], ["Co", "2d", 0, 0.5, 0.5], ["F", "2c", 0, 0, 0.5], ["F", "4i", 0.3388, 0, 0.1737], ["F", "4i", 0.3549, 0, 0.666]], "relaxed_in": "r²SCAN+U (U = 2.3 eV on Co)", "starting_structure": "a calculated one from the Alexandria database"}, "values": {"gap_slope_with_pressure_meV_per_GPa": 3.7, "gap_slope_with_log_volume_eV": -0.21, "least_direct_gap_slope_with_log_volume_eV": -0.28, "log_moment_slope_with_log_volume": 0.02, "hydrostatic_bulk_modulus_GPa": 58.3}, "ground_state": {"method": "r²SCAN+U", "program": "dft", "energy_above_hull_meV_per_atom": 36, "band_gap_eV": 2.42, "magnetic_order": "antiferromagnetic"}, "notes_on_the_results": {"notes": ["With 2% less and more volume (steps of 0.02 in ln V), and the shape and atoms relaxed, in the same magnetic order, the pressure changes by +1.24 and −1.09 GPa, which is a bulk modulus of 58.3 GPa. Each 1% of volume changes a by 0.58%, b by 0.21% and c by 0.32%, and the angles too.", "The r²SCAN+U gap changes by +4 meV when squeezed and by −5 meV when stretched, so dE/d ln V is −0.21 eV and dE/dP is 3.7 meV per GPa.", "The least direct gap changes by +5 meV when squeezed and by −6 meV when stretched, so its dE/d ln V is −0.28 eV and its dE/dP is 4.8 meV per GPa.", "The integral of the spin density's size, which is 0.56 μB per atom, changes by −0.03% when squeezed and by +0.03% when stretched, so d ln m/d ln V is 0.02.", "A slope of under 1 eV in the volume is within the method's error, so even its sign is unsure.", "The remaining notes are on the crystal's structure and ground state.", "The crystal's relaxation began in space group C2/c with 14 atoms in the primitive cell, and ended within 0.03 Å of the higher symmetry of space group C2/m.", "The crystal lies 36 meV per atom above another structure of this formula, one built by analogy with a form of BaMnF₅, in space group P2_12_12_1."]}, "run_times": {"this_property": ["r²SCAN+U relaxation in a fixed cell, 9 runs (28 atoms, 112 k-points, spin-polarised): from 36 s (2 steps) to 1.8 min (4 steps) on 16 vCPUs, summing to 9.9 min.", "r²SCAN+U single point, 3 runs (14 atoms, 240 k-points, spin-polarised): 14 to 48 s each on 16 vCPUs, summing to 90 s.", "r²SCAN+U single point with band energies, 3 runs (14 atoms, 240 k-points, bands at 77 k-points, spin-polarised): 17 to 49 s each on 16 vCPUs, summing to 86 s.", "Together these used 3.4 vCPU-hours."]}}